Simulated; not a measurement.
{"reaction": "Zr(NMe2)4 + NH3 → Zr(NH2)(NMe2)3 + HNMe2", "what": "Exchange of NMe2 in tetrakis(dimethylamido)zirconium (TDMAZ) with NH3, in the gas", "ligands": {"NMe2": "dimethylamido", "NH2": "amido"}, "about": "Each species is calculated as one uncharged molecule in vacuum, in its lowest form found, whatever its form in a real solid, liquid or vapour. Molecules are chosen to fill series, and some have never been made.", "series": ["Exchange of NMe2 in M(NMe2)4 with NH3, in the gas", "Exchange of X in ZrX4 with NH3, in the gas", "Exchange of NMe2 in Zr(NMe2)4 with a co-reactant, in the gas"], "method": {"program": "The DFT code, in Gaussian basis sets, with all electrons and scalar relativity (X2C).", "structures": "Shapes, conformers and spins were searched with the learned potential OrbMol-v2. The lowest few of each spin were then relaxed in PBE0-D3(BJ), which also gave the harmonic vibrations. That used x2c-TZVPPall on C and H, and the energies' basis on other atoms.", "energies": "Single points on those structures, each with a search for lower electronic states, in x2c-TZVPPall (quadruple zeta from K on) with added diffuse functions, and with no counterpoise correction. Open shells are unrestricted, and so is a singlet where that lowers it. Each species has the spin that is lowest in ωB97M-V, which is the main method. ωB97M(2) is a double hybrid.", "CCSD(T)": "On restricted Hartree–Fock orbitals, in x2c-TZVPPall, plus MP2's change on going to x2c-QZVPPall with added diffuse functions. Hf to Hg instead have cc-pwCVTZ-PP and cc-pwCVQZ-PP, with core potentials. The valence is correlated, with any shells just under it, and the rest is frozen. It isn't extrapolated to a complete basis.", "thermal_terms": "An ideal gas at 1 bar, of rigid rotors with PBE0-D3(BJ)'s unscaled harmonic vibrations. The entropy of modes under about 100 cm⁻¹ is damped by Grimme's formula. Only one conformer counts, so entropies and free energies of floppy molecules are rough. All the methods share these terms, and the spin–orbit shift.", "charges_and_bond_orders": "Intrinsic charges and spin populations come from the DFT code's own form of intrinsic atomic orbitals, and bond orders are Wiberg–Mayer indices in similar orbitals.", "spin_orbit_coupling": "Its shift is that of self-consistent two-component PBE0, in a triple-zeta basis with spin–orbit core potentials on heavy atoms. A light degenerate radical has its first-order lowering instead, and a free F, Cl or Br atom has its hydride's shift plus that lowering (an atom's from the DFT code's built-in PBE atom)."}, "check_against_measurements": "This reaction counts as unchecked, as the check had too few cases like it. On 30 measured exchange enthalpies (nearly all the mean, per ligand, of replacing all of a centre's halides, methyls or hydrides with HF or water), ωB97M-V is off by a mean of 5 kJ/mol (11%), and passes the marks that were set beforehand.", "check_of_the_search": "Of 139 random reactions that were searched again, with 2.5 times the effort and other random starts, 0 of 263 species and 2 of 32 saddles came out over 4 kJ/mol lower. The largest fall in a barrier was 41 kJ/mol (13%). The reaction enthalpies moved by a mean of 0.1 kJ/mol (0.04%). That leaves out 1 whose repeat hadn't ended.", "products_less_reactants": {"enthalpy_at_298_K_kJ_per_mol": {"ωB97M-V": 5.4, "PBE0-D3(BJ)": 8.9, "r²SCAN-D4": 8.5, "ωB97M(2)": 7.9, "CCSD(T)": 9.7}, "agreement": "The 5 values agree on its sign. They span 4 kJ/mol, or 81% of ωB97M-V's.", "its_parts_kJ_per_mol": {"ωB97M-V electronic energy": 4.9, "spin–orbit shift": 0.0, "PBE0-D3(BJ) zero-point energy": 3.6, "heating to 298 K": -3.2}, "PBE0-D3(BJ)_entropy_at_298_K_J_per_mol_K": 36, "ωB97M-V_Gibbs_energy_at_1_bar_kJ_per_mol": {"298 K": -6, "500 K": -15, "700 K": -25}, "D3(BJ)_dispersion's_part_of_PBE0's_value_kJ_per_mol": 10.5}, "barrier": {"path": "One step, in the reactant's spin, in which one molecule of the co-reactant binds to the centre, and passes a hydrogen to the leaving ligand's donor atom. No other mechanism was searched, and one may be faster. Any complex of the two reactants isn't calculated here. Where a Lewis acid meets a base such as NH3 or H2O, the barrier from their complex can be higher by 100 kJ/mol or more.", "search": "It's the lowest found in 40 tries with the learned potential OrbMol-v2, refined in PBE0-D3(BJ). Only the potential's own saddle, which lies close by, was followed downhill to both sides.", "check_against_measurements": "This kind of step is unchecked, as the check had no such case. A check on 9 measured activation energies (of β-hydride elimination from alkyls of B, Al and Ga, and of the decay of SiH4, Si2H6 and GeH4) missed its marks, as only 5 gave a saddle in PBE0. With ωB97M-V added for such saddles, 9 of the same cases give one, and ωB97M-V is off by a mean of 10 kJ/mol (6.3%), and most on Si2H6, whose saddle lies under its products. Its changes between like molecules are 83% off, and too few are clear for a verdict.", "from_the_separate_reactants_to_the_saddle_without_tunnelling": {"enthalpy_at_298_K_kJ_per_mol": {"ωB97M-V": 9.2, "PBE0-D3(BJ)": 5.3, "r²SCAN-D4": 5.3, "ωB97M(2)": 10.9, "CCSD(T)": 8.0}, "agreement": "The 5 values agree on its sign. They span 6 kJ/mol, or 62% of ωB97M-V's.", "its_parts_kJ_per_mol": {"ωB97M-V electronic energy": 16.4, "spin–orbit shift": 0.0, "PBE0-D3(BJ) zero-point energy": -1.2, "heating to 298 K": -6.1}, "PBE0-D3(BJ)_entropy_at_298_K_J_per_mol_K": -170, "ωB97M-V_Gibbs_energy_at_1_bar_kJ_per_mol": {"298 K": 60, "500 K": 92, "700 K": 124}, "D3(BJ)_dispersion's_part_of_PBE0's_value_kJ_per_mol": -18.3}, "saddle_in_PBE0-D3(BJ)": {"imaginary_wavenumber_cm⁻¹": 1204, "breaking": [{"bond": "N–H", "length_Å": 1.27, "order": 0.46}, {"bond": "Zr–N", "length_Å": 2.298, "order": 0.45}], "forming": [{"bond": "N–H", "length_Å": 1.314, "order": 0.39}, {"bond": "Zr–N", "length_Å": 2.328, "order": 0.43}], "moving_hydrogen's_intrinsic_charge_e": 0.29, "centre's_intrinsic_charge_e": 1.44, "atoms_Å": "Zr 0.000 0.000 0.000; C -2.028 0.825 -2.198; N -1.380 -0.258 -1.506; C -1.788 -1.538 -2.028; H -1.796 0.823 -3.274; H -3.124 0.771 -2.107; H -1.717 1.792 -1.795; H -2.872 -1.694 -1.920; H -1.282 -2.350 -1.502; H -1.557 -1.636 -3.100; C 1.655 -1.835 -1.348; N 1.052 -1.766 -0.035; C 1.383 -2.910 0.758; H 1.315 -2.713 -1.916; H 1.398 -0.952 -1.952; H 2.754 -1.870 -1.299; H 0.923 -2.843 1.741; H 2.471 -3.009 0.903; H 1.042 -3.847 0.290; C 2.869 1.199 -0.029; N 1.467 1.417 -0.284; C 1.223 2.737 -0.803; H 3.041 0.192 0.354; H 3.261 1.911 0.713; H 3.475 1.321 -0.940; H 0.159 2.896 -0.991; H 1.551 3.519 -0.100; H 1.757 2.912 -1.749; C 0.386 -0.459 3.208; N -0.590 -0.562 2.149; C -1.563 -1.603 2.376; H 1.038 0.403 3.037; H -0.093 -0.321 4.188; H 1.031 -1.343 3.284; H -2.333 -1.574 1.599; H -1.125 -2.609 2.363; H -2.068 -1.481 3.345; N -1.370 1.546 1.074; H -1.158 0.594 1.888; H -2.338 1.664 0.808; H -1.015 2.443 1.375"}}, "rates": {"method": "Transition-state theory for this one path, with no tunnelling or recrossing, for a free precursor molecule in 100 Pa of the co-reactant. It's capped where the step or its reverse would outrun the collisions of hard spheres 5 Å across. Where the two bind by over about 90 kJ/mol, most of the precursor can be held as their complex, and reacts more slowly than this. It's the forward rate alone, in the high-pressure limit, so a small molecule at a reactor's pressure can be far slower, and a surface far faster. The rates aren't checked against measurements, and an error of 10 kJ/mol changes one 8-fold at 300 °C. The methods share their entropies, whose error can be tenfold too, and isn't in the spread.", "200 °C": {"log10_of_the_rate_per_s": {"ωB97M-V": 0.3, "PBE0-D3(BJ)": 0.7, "r²SCAN-D4": 0.7, "ωB97M(2)": 0.1, "CCSD(T)": 0.4}, "spread_across_methods_in_powers_of_ten": 0.6, "in_ωB97M-V": {"set_by": "the saddle", "ΔH_kJ_per_mol": 10, "log10_of_the_prefactor_of_exp(−ΔH/RT)_per_s": 1.4}}, "300 °C": {"log10_of_the_rate_per_s": {"ωB97M-V": 0.6, "PBE0-D3(BJ)": 1.0, "r²SCAN-D4": 1.0, "ωB97M(2)": 0.4, "CCSD(T)": 0.7}, "spread_across_methods_in_powers_of_ten": 0.5, "in_ωB97M-V": {"set_by": "the saddle", "ΔH_kJ_per_mol": 11, "log10_of_the_prefactor_of_exp(−ΔH/RT)_per_s": 1.6}}, "400 °C": {"log10_of_the_rate_per_s": {"ωB97M-V": 0.9, "PBE0-D3(BJ)": 1.2, "r²SCAN-D4": 1.2, "ωB97M(2)": 0.7, "CCSD(T)": 1.0}, "spread_across_methods_in_powers_of_ten": 0.4, "in_ωB97M-V": {"set_by": "the saddle", "ΔH_kJ_per_mol": 12, "log10_of_the_prefactor_of_exp(−ΔH/RT)_per_s": 1.8}}}, "species": [{"species": "Zr(NMe2)4", "name": "tetrakis(dimethylamido)zirconium (TDMAZ)", "formula": "C8H24N4Zr", "spin": "singlet", "starts_relaxed": {"by the learned potential": 32, "by DFT, until clearly higher": 2}, "in_PBE0-D3(BJ)": {"bonds_to_the_centre": [{"ligand": "NMe2", "count": 4, "distances_Å": {"Zr–N": 2.047}, "bond_order": 0.94, "relaxed_force_constant_N_per_m": 269, "ligand's_intrinsic_charge_e": -0.34}], "angles_degrees": {"N–Zr–N": [108, 109, 110, 111]}, "centre's_charge_e": {"intrinsic": 1.39, "Bader": 2.39}, "dipole_moment_D": 0.2, "highest_filled_level_eV": -5.68, "orbital_gap_eV": 5.37, "zero_point_energy_kJ_per_mol": 851.0, "entropy_at_298_K_J_per_mol_K": 625, "strongest_harmonic_infrared_bands_[cm⁻¹,km/mol]": [[541, 218], [984, 569], [1287, 212], [2960, 1021], [2992, 412]], "atoms_Å": "Zr 0.000 0.000 0.000; C -2.975 0.766 -0.880; N -1.595 0.504 -1.180; C -1.305 0.581 -2.590; H -3.282 1.771 -1.206; H -3.647 0.049 -1.376; H -3.153 0.695 0.195; H -1.902 -0.133 -3.176; H -0.250 0.349 -2.787; H -1.496 1.584 -3.000; C 2.268 -2.052 -0.642; N 0.865 -1.734 -0.676; C 0.091 -2.760 -1.329; H 2.686 -2.181 -1.652; H 2.837 -1.256 -0.154; H 2.462 -2.985 -0.092; H -0.968 -2.485 -1.364; H 0.164 -3.724 -0.803; H 0.422 -2.931 -2.364; C 2.409 1.508 1.038; N 1.392 1.513 0.017; C 1.496 2.656 -0.850; H 2.286 0.649 1.708; H 2.371 2.412 1.664; H 3.422 1.449 0.613; H 0.708 2.642 -1.607; H 1.401 3.602 -0.295; H 2.463 2.687 -1.374; C -1.067 0.834 2.648; N -0.641 -0.333 1.916; C -0.687 -1.531 2.709; H -0.995 1.735 2.028; H -2.113 0.753 2.982; H -0.451 1.009 3.543; H -0.350 -2.388 2.124; H -0.043 -1.458 3.599; H -1.704 -1.745 3.067"}}, {"species": "NH3", "name": "ammonia", "formula": "H3N", "smiles": "N", "spin": "singlet"}, {"species": "Zr(NH2)(NMe2)3", "name": "amidotris(dimethylamido)zirconium", "formula": "C6H20N4Zr", "spin": "singlet", "starts_relaxed": {"by the learned potential": 32, "by DFT, until clearly higher": 2}, "in_PBE0-D3(BJ)": {"bonds_to_the_centre": [{"ligand": "NH2", "count": 1, "distances_Å": {"Zr–N": 2.07}, "bond_order": 0.95, "relaxed_force_constant_N_per_m": 262, "ligand's_intrinsic_charge_e": -0.41}, {"ligand": "NMe2", "count": 3, "distances_Å": {"Zr–N": 2.043}, "bond_order": 0.95, "relaxed_force_constant_N_per_m": 265, "ligand's_intrinsic_charge_e": -0.33}], "angles_degrees": {"N–Zr–N": [107, 108, 110, 111, 112]}, "centre's_charge_e": {"intrinsic": 1.41, "Bader": 2.41}, "dipole_moment_D": 0.42, "highest_filled_level_eV": -5.82, "orbital_gap_eV": 5.48, "zero_point_energy_kJ_per_mol": 702.2, "entropy_at_298_K_J_per_mol_K": 582, "strongest_harmonic_infrared_bands_[cm⁻¹,km/mol]": [[410, 146], [982, 375], [1289, 159], [2962, 659], [2997, 293]], "atoms_Å": "Zr 0.000 0.000 0.000; N 1.607 -1.288 -0.212; H 2.558 -1.082 0.059; H 1.583 -2.242 -0.542; C -2.055 -2.051 -0.394; N -1.705 -0.996 0.524; C -2.602 -0.902 1.641; H -2.025 -3.044 0.078; H -1.359 -2.079 -1.244; H -3.060 -1.913 -0.818; H -3.633 -0.691 1.319; H -2.631 -1.834 2.225; H -2.294 -0.097 2.312; C 0.776 0.860 2.693; N 0.481 1.407 1.391; C 0.607 2.838 1.342; H 1.801 1.093 3.018; H 0.090 1.238 3.465; H 0.686 -0.234 2.689; H 0.377 3.204 0.340; H 1.624 3.168 1.599; H -0.078 3.331 2.047; C 0.710 1.404 -2.624; N -0.366 0.985 -1.761; C -1.658 1.259 -2.336; H 0.665 0.908 -3.606; H 0.687 2.488 -2.806; H 1.681 1.162 -2.184; H -1.806 2.335 -2.508; H -1.789 0.757 -3.307; H -2.456 0.917 -1.673"}}, {"species": "HNMe2", "name": "dimethylamine", "formula": "C2H7N", "smiles": "CNC", "spin": "singlet"}], "run_times": ["search over shapes, conformers and spins, with the learned potential OrbMol-v2, 4 runs (4 to 37 atoms): 11 to 387 s each on 4 vCPUs (AMD EPYC).", "PBE0-D3(BJ) relaxations and vibrations, in the DFT code, 2 runs (31 to 37 atoms): 309 to 526 s each on 16 vCPUs (AMD EPYC).", "single points in four functionals, with PBE0's charges and bond orders, in the DFT code, 3 runs (31 to 41 atoms): 116 to 213 s each on 16 vCPUs (AMD EPYC).", "PBE0-D3(BJ) relaxations and vibrations, in the DFT code, 2 runs (4 to 10 atoms): 7 to 17 s each on 4 vCPUs (AMD EPYC).", "single points in four functionals, with PBE0's charges and bond orders, in the DFT code, 2 runs (4 to 10 atoms): 15 to 28 s each on 4 vCPUs (AMD EPYC).", "PBE0 single points without and with spin–orbit coupling, in the DFT code, 2 runs (37 to 41 atoms): 14 to 19 s each on 16 vCPUs (AMD EPYC).", "CCSD(T) in a triple-zeta basis, and MP2 in a quadruple-zeta one, in the DFT code (37 atoms): 71 s on one H200.", "PBE0 single points without and with spin–orbit coupling, in the DFT code, 2 runs (4 to 10 atoms): 3 to 4 s each on 4 vCPUs (AMD EPYC).", "CCSD(T) in a triple-zeta basis, and MP2 in a quadruple-zeta one, in the DFT code (4 atoms): 3 s on 4 vCPUs (AMD EPYC).", "PBE0 single points without and with spin–orbit coupling, in the DFT code (31 atoms): 22 s on 8 vCPUs (AMD EPYC).", "CCSD(T) in a triple-zeta basis, and MP2 in a quadruple-zeta one, in the DFT code, 2 runs (31 to 41 atoms): 65 to 173 s each on one H100.", "CCSD(T) in a triple-zeta basis, and MP2 in a quadruple-zeta one, in the DFT code (10 atoms): 11 s on 8 vCPUs (AMD EPYC).", "search for the saddle point, with the learned potential OrbMol-v2 (41 atoms): 1,848 s on 4 vCPUs (AMD EPYC).", "PBE0-D3(BJ) saddle search and vibrations, in the DFT code (41 atoms): 335 s on 16 vCPUs (AMD EPYC)."]}